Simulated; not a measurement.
{"formula": "Ca2LaCu6", "space_group": "P6/mmm", "property": "surface energy and work function", "of": {"face": "(1 0 -1 0)", "termination": "CaCu2, with LaCu2 at 2.10 Å beneath it as cut"}, "method": {"name": "r²SCAN on a slab", "program": "dft", "known_error": "In our r²SCAN tests, work functions were 0.2 eV too low on average and up to 0.7 (37 faces of 16 crystals), and five elements' mean surface energies within 21% of measurement; compounds' are untested."}, "notes": ["The surface stress is rough: in our test on one face of a metal, it went from 0.8 to 1.9 N/m with the mesh and the thickness.", "The cut breaks 28.0 Ca–Cu (3.11 Å) and 7.0 Cu–Cu (2.40 Å) bonds per nm², for the two new faces together.", "The slab is bare and stoichiometric. A learned potential (PET-OMat) chose its cut and starting positions, from which r²SCAN relaxed it. A reconstruction may have been missed, and no other thickness was tried."], "structure": {"cell": {"a": 7.253, "c": 3.936}, "sites": [["Ca", "2c", "1/3", "2/3", 0], ["La", "1a", 0, 0, 0], ["Cu", "6k", 0.3343, 0, 0.5]], "relaxed_in": "r²SCAN", "starting_structure": "a calculated one from the Alexandria database", "slab": {"atoms": 18, "thickness_A": 12.6, "surface_cell": {"a": 3.94, "b": 7.25, "gamma": 90.0}}}, "values": {"surface_energy_J_per_m2": 1.04, "work_function_eV": 3.33, "tensile_surface_stress_averaged_over_directions_N_per_m": 0.1, "outer_atoms_move_out_from_slab_middle_A": {"Ca": -0.16, "Cu": -0.07}}, "ground_state": {"method": "r²SCAN", "program": "dft", "energy_above_hull_meV_per_atom": 30, "magnetic_order": "none"}, "run_times": {"this_property": ["The learned potential PET-OMat, first guess at the structure, which DFT may not use (9 atoms): 10 s on 4 vCPUs (AMD EPYC).", "The learned potential PET-OMat, screening and relaxations of candidate slabs, 3 runs (at most 112 atoms): from 32 s (1 face) to 5.2 min (12 faces) on 16 vCPUs, summing to 6.5 min.", "r²SCAN relaxation in a fixed cell, 4 runs (cell with vacuum, 4 steps): from 16 s (27 atoms, 25 k-points) to 1.7 min (36 atoms, 25 k-points) on 16 vCPUs, summing to 3.5 min.", "r²SCAN single point, 5 runs: from 17 s (27 atoms, 64 k-points, cell with vacuum) to 2.5 min (54 atoms, 40 k-points, cell with vacuum) on 16 vCPUs, summing to 5.9 min.", "r²SCAN single point, 3 runs (9 atoms): from 30 s (1,088 k-points) to 94 s (1,225 k-points) on 4 vCPUs (Intel Xeon), summing to 3.6 min.", "Together these used 4.5 vCPU-hours.", "These runs were for 4 cuts of its faces together."]}}